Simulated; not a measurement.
{"formula": "Mg3CdSe4", "space_group": "P-43m", "property": "Raman spectrum", "method": {"name": "harmonic modes at Γ, from force constants by displacements in r²SCAN+rVV10, and Born charges and Raman tensors by perturbation theory in r²SCAN, with Placzek's formula for a powder's areas at 532 nm and 300 K, off resonance", "program": "The DFT code, with our own scripts for the modes, their symmetries and their areas", "known_error": "In our tests on 40 insulators, half of 110 measured Raman lines were met within 1.4%, and nine in ten within 7%; the line of largest area was the one that is measured strongest in 8 of 10 crystals (whose spectra we took from memory), and no efficiency was set against a measured one."}, "notes": ["Strongest means of largest area. Widths aren't calculated, and a narrow line may stand taller.", "Only a few kinds of bond are examined in naming a mode's motion, so it may also stretch others.", "The remaining notes are on the crystal's structure and ground state.", "The gap in r²SCAN+rVV10 is typically 20 to 30% too narrow, by our tests."], "caution": "Some of these results are doubtful; see the notes after them.", "values": {"lines_allowed_by_symmetry": 6, "strongest_line_cm-1": 58, "strongest_line_percent_of_area": 76, "strongest_line_efficiency_1e-9_per_cm_per_sr": 310, "total_efficiency_1e-9_per_cm_per_sr": 410, "lines": [{"frequency_cm-1": 58, "symmetry": "T2", "area_percent_of_strongest": 100, "kinetic_energy_and_motion": "Se 49%, Cd 39%"}, {"frequency_cm-1": 172, "symmetry": "E", "area_percent_of_strongest": 4, "kinetic_energy_and_motion": "Se 100%"}, {"frequency_cm-1": 175, "symmetry": "T2", "area_percent_of_strongest": 5, "kinetic_energy_and_motion": "Se 61%, Cd 38%; stretches Cd–Se"}, {"frequency_cm-1": 176, "symmetry": "A1", "area_percent_of_strongest": 19, "kinetic_energy_and_motion": "Se 100%; stretches Cd–Se"}, {"frequency_cm-1": 279, "symmetry": "T2", "area_percent_of_strongest": 3, "kinetic_energy_and_motion": "Mg 76%, Se 24%; stretches Mg–Se"}, {"frequency_cm-1": 305, "symmetry": "T2", "area_percent_of_strongest": "<1", "kinetic_energy_and_motion": "Mg 96%; stretches Mg–Se"}], "optical_modes_by_where_symmetry_allows_them": {"Raman": "A1 + E", "Raman and infrared": "4T2", "neither Raman nor infrared": "2T1"}, "mean_electronic_permittivity": 4.69}, "structure": {"cell": {"a": 5.97}, "sites": [["Mg", "3c", 0, 0.5, 0.5], ["Cd", "1a", 0, 0, 0], ["Se", "4e", 0.2556, 0.2556, 0.2556]], "relaxed_in": "r²SCAN+rVV10", "starting_structure": "a calculated one, made by putting other elements into a structure from the Materials Project or the Crystallography Open Database and relaxing it with the learned potential PET-OMat"}, "ground_state": {"method": "r²SCAN+rVV10", "program": "dft", "energy_above_hull_meV_per_atom": 19, "magnetic_order": "none"}, "notes_on_the_results": {"notes": ["With a least direct gap of only 2.60 eV in r²SCAN+rVV10, the Raman strengths are rough, and in our test a gap of 1.2 eV gave ZnO the wrong strongest line. They grow fast as a gap narrows, so any error in the gap shows in them, and a laser of 2.33 eV that is near the real gap, or above it, gives other strengths, by resonance.", "Polar modes are given at their transverse frequencies, with only the Raman area that is scattered within about 15 cm⁻¹ of those. Their longitudinal and oblique waves scatter at other frequencies, up to 333 cm⁻¹, and are left out of the lines, the total and the shares.", "A separate calculation of its harmonic spectrum, by frozen waves, found no imaginary mode at its own wavevectors."]}, "run_times": {"this_property": ["r²SCAN+rVV10 finite-difference Γ-point phonons with their ground state (8 atoms, 5×5×5 k-mesh): 26 s on 16 vCPUs (AMD EPYC).", "r²SCAN DFPT permittivity and Born charges with their ground state (8 atoms, 5×5×5 k-mesh, further k-points of its own for the field's response): 26 s on 4 vCPUs (Intel Xeon 6975P-C).", "r²SCAN DFPT Raman tensors and χ⁽²⁾ with their ground state (8 atoms, 4×4×4 k-mesh, 6×6×6 k-mesh for the density and further k-points of its own for the field's response): 2.5 min on 16 vCPUs (AMD EPYC).", "Together these used 49 vCPU-minutes."]}}